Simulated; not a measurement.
{"formula": "La6Co2Ga", "space_group": "Immm", "property": "Bader charges", "method": {"name": "r²SCAN, with Bader's analysis of the density", "program": "our DFT code", "known_error": "In our tests on over 100 crystals, our DFT code's and VASP's mean charges of an element differed by 0.01 e in the median, and by about 0.3 e at most, in perchlorates, where our DFT code's match a calculation with all the electrons."}, "notes": ["Sites are numbered by element in the order of the structure's list, and are given only where an element's atoms differ by 0.05 e or more.", "A Bader charge is not an oxidation state: in a salt it's usually smaller, and in an alloy it also counts how the atoms share the space.", "Our own script averages the atoms' charges, and gives any maximum of the density on a bond between two like atoms of a non-metal or metalloid to those atoms.", "Electrons between the atoms, as in an electride, count as an atom's unless the density has a maximum there.", "The remaining notes are on the crystal's structure and ground state.", "r²SCAN puts the magnetic metals Cr, Fe and Co too low in energy beside many of their compounds, so one that has been made can seem unstable, most of all where that element is among its competing phases."], "structure": {"cell": {"a": 9.28, "b": 10.3, "c": 10.533}, "sites": [["La", "8l", 0, 0.3029, 0.2239], ["La", "8m", 0.1868, 0, 0.1644], ["La", "8n", 0.2996, 0.3316, 0], ["Co", "4g", 0, 0.2324, 0], ["Co", "4i", 0, 0, 0.3471], ["Ga", "2b", 0, 0.5, 0.5], ["Ga", "2d", 0.5, 0, 0.5]], "relaxed_in": "r²SCAN", "starting_structure": "a calculated one from the Alexandria database"}, "values": {"mean_charges_e": {"La": 0.73, "Co": -1.44, "Ga": -1.53}, "charges_of_unlike_sites_e": {"La1": 0.53, "La2": 0.8, "La3": 0.87, "Co1": -1.41, "Co2": -1.47, "Ga1": -1.74, "Ga2": -1.31}, "mean_basin_volumes_Å3": {"La": 28.7, "Co": 22.7, "Ga": 33.8}}, "ground_state": {"method": "r²SCAN", "program": "our DFT code", "energy_above_hull_meV_per_atom": 38, "magnetic_order": "none"}, "run_times": {"this_property": ["Our DFT code, r²SCAN single point with Bader charges (18 atoms, 192 k-points): 36 s on 16 vCPUs (AMD EPYC)."]}}